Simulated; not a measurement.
{"formula": "Ca2Ni3Zn2", "space_group": "C2/m", "property": "orbital make-up of the electronic states", "method": {"name": "r²SCAN, with Löwdin's projections of the states", "program": "our DFT code", "known_error": "In our tests on 61 crystals, our DFT code and VASP agreed within 0.05 eV on a centre and 1 point on a share nine times in ten, but another choice of orbitals often changes a share by 10 to 60% of itself, and typically moves a centre by 0.1 eV, or by 0.3 for an early metal's d and 0.7 for a metal's p."}, "notes": ["Our DFT code projects the states on free atoms' orbitals, made orthogonal by Löwdin's method, and our own script averages over energy, so counts and shares are approximate.", "A shell's centre is the mean energy of the middle 80% of its filled states, over all its element's atoms, and its marks are the means around their 10% and 90% points. Its count includes its share of the bonds, so a formally empty shell has one too.", "In our tests against measurement (in arXiv:1505.05245 and arXiv:2007.11150), r²SCAN put the d states of Zn and Cd 1.6 to 3.2 eV too high.", "Energies are from the Fermi level, and states are counted down to −12 eV, or −17 for Zn 3d. A shell may have gaps between its marks, so its centre is a mean and needn't be a level. Weight in a distant band can pull a mark far out, and the centre too.", "Densities of states are of both spins, and are converged to about 5%, except beside narrow peaks and in dips. Those at the Fermi level are averaged over about 0.1 eV, so beside a steep edge they take in its tail.", "The rest of the states lies in shells that aren't named, such as most elements' outer s, or in no orbital, as between the atoms. Most metals' empty p shells aren't projected on, so their neighbours' counts and shares take in part of that weight.", "The empty d shell of Ca is projected on for the shares, and not for the counts.", "The d shell of Ca is wide enough to take in part of the neighbours' states, so its weight at the Fermi level can be too high."], "values": {"filled_shells": {"Ni 3d": {"electrons_per_atom": 9.1, "centre_eV": -1.6, "lower_mark_eV": -2.6, "upper_mark_eV": -0.6}, "Zn 3d": {"electrons_per_atom": 10.0, "centre_eV": -7.35, "lower_mark_eV": -7.5, "upper_mark_eV": -7.2}}, "states_at_the_fermi_level_per_eV_per_atom": 0.51, "mean_states_per_eV_per_atom_in_ranges_from_the_fermi_level": {"−1.5 to 0 eV": 1.37, "−0.3 to 0 eV": 0.59, "0 to 0.3 eV": 0.43, "0 to 1.5 eV": 0.57}, "shares_at_the_fermi_level_percent": {"Ni 3d": 50, "Ca 3d": 16, "the rest": 34}, "states_at_the_fermi_level_per_eV_per_atom_of_its_element": {"Ca 3d": 0.29, "Ni 3d": 0.59, "Zn 3d": 0.008}}, "structure": {"cell": {"a": 10.089, "b": 4.17, "c": 6.377, "beta": 118.82}, "sites": [["Ca", "4i", 0.3387, 0, 0.2387], ["Ni", "2a", 0, 0, 0], ["Ni", "4i", 0.0893, 0, 0.4223], ["Zn", "4i", 0.3723, 0, 0.7577]], "relaxed_in": "r²SCAN", "starting_structure": "a calculated one from the Alexandria database"}, "ground_state": {"method": "r²SCAN", "program": "our DFT code", "energy_above_hull_meV_per_atom": 92, "magnetic_order": "none"}, "notes_on_the_results": {"notes": ["Within 1.5 eV of the Fermi level the density of states, per eV and atom and averaged over about 0.1 eV, is highest (2.81) at the lower end of that range. Within 1.5 eV of the Fermi level it is lowest (0.39) at +0.25 eV."]}, "run_times": {"this_property": ["Our DFT code, r²SCAN single point with density of states, 2 runs (7 atoms, 10×10×10 k-mesh, 19×19×19 k-mesh for the density of states): 64 s to 2.1 min each on 16 vCPUs (Intel Xeon).", "Of these, the runs added for the analysis of the shells (methods run: r²SCAN) used 33 vCPU-minutes.", "Of these, the runs added for the analysis of the Fermi level (methods run: r²SCAN) used 17 vCPU-minutes.", "A calculation may also rest on runs that weren't added for it."]}}